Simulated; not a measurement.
{"formula": "K4La3PuTe8", "space_group": "R-3m", "property": "orbital make-up of the electronic states", "method": {"name": "r²SCAN+rVV10, with Löwdin's projections of the states", "program": "our DFT code", "known_error": "In our tests on 61 crystals, our DFT code and VASP agreed within 0.05 eV on a centre and 1 point on a share nine times in ten, but another choice of orbitals often changes a share by 10 to 60% of itself, and typically moves a centre by 0.1 eV, or by 0.3 for an early metal's d and 0.7 for a metal's p."}, "notes": ["Our DFT code projects the states on free atoms' orbitals, made orthogonal by Löwdin's method, and our own script averages over energy, so counts and shares are approximate.", "A shell's centre is the mean energy of the middle 80% of its filled states, over all its element's atoms, and its marks are the means around their 10% and 90% points. Its count includes its share of the bonds, so a formally empty shell has one too.", "Energies are from the valence-band top, and states are counted down to −12 eV, or −17 for K 3p, La 5d, Pu 6d, Te 5s and Te 5p. A shell may have gaps between its marks, so its centre is a mean and needn't be a level. Weight in a distant band can pull a mark far out, and the centre too.", "In reality the 5f states of Pu are much changed by spin–orbit coupling and by correlation, which are left out, so their figures are only a rough guide.", "The shares of the highest filled and the lowest empty state are means over any states that are degenerate with them. Those within 0.3 eV can differ, since a flatter band nearby can outweigh that state.", "The rest of the states lies in shells that aren't named, such as most elements' outer s, or in no orbital, as between the atoms. Most metals' empty p shells aren't projected on, so their neighbours' counts and shares take in part of that weight.", "The d shells of La and Pu are wide enough to take in part of the neighbours' states, so their weight in the filled states can be too high.", "The f shell of La is empty in the free atom, so its count is mixed in from other states, and its weight in the filled states depends much on the projection.", "These states are calculated without spin–orbit coupling, which would split Te 5p.", "The remaining notes are on the crystal's structure and ground state.", "A partly filled 5f shell has several states in r²SCAN, and a calculation can end in one that is up to 0.1 eV per atom above the lowest, with another gap and another ranking of the magnetic orders.", "With moments on an open 5f shell, the gap in r²SCAN+rVV10 was typically one to two thirds of HSE06's in our tests, both without spin–orbit coupling, which may narrow them.", "r²SCAN+rVV10 can choose the wrong magnetic order, or give one to a crystal that really has none."], "caution": "The crystal's structure or ground state is in some doubt; see the notes after the results.", "values": {"filled_shells": {"K 3p": {"electrons_per_atom": 6.0, "centre_eV": -13.75, "lower_mark_eV": -13.9, "upper_mark_eV": -13.7}, "La 5d": {"electrons_per_atom": 1.8, "centre_eV": null, "lower_mark_eV": null, "upper_mark_eV": -1.3}, "La 4f": {"electrons_per_atom": 0.2, "centre_eV": -1.09, "lower_mark_eV": -3.1, "upper_mark_eV": -0.6}, "Pu 6d": {"electrons_per_atom": 2.1, "centre_eV": null, "lower_mark_eV": null, "upper_mark_eV": -1.4}, "Pu 5f": {"electrons_per_atom": 5.3, "centre_eV": -0.65, "lower_mark_eV": -1.6, "upper_mark_eV": -0.1}, "Te 5s": {"electrons_per_atom": 1.7, "centre_eV": -10.02, "lower_mark_eV": -10.3, "upper_mark_eV": -9.8}, "Te 5p": {"electrons_per_atom": 4.8, "centre_eV": -1.62, "lower_mark_eV": -2.6, "upper_mark_eV": -0.8}}, "shares_within_0.3_eV_of_the_valence_band_top_percent": {"Pu 5f": 82, "Te 5p": 15, "La 5d": 1, "La 4f": 1, "the rest": 1}, "shares_within_0.3_eV_of_the_conduction_band_bottom_percent": {"Pu 5f": 87, "Te 5p": 8, "La 5d": 3, "La 4f": 1, "the rest": 1}, "shares_of_the_highest_filled_state_percent": {"Te 5p": 60, "Pu 5f": 34, "La 4f": 5, "the rest": 1}, "shares_of_the_lowest_empty_state_percent": {"Pu 5f": 90, "La 5d": 4, "Te 5p": 4, "the rest": 1}, "other_spins_edge_below_the_valence_band_top_eV": 0.4, "other_spins_edge_above_the_conduction_band_bottom_eV": 0.75, "top_and_bottom_have_opposite_spins": false}, "structure": {"cell": {"a": 9.323, "c": 24.19}, "sites": [["K", "3a", 0, 0, 0], ["K", "9e", 0.5, 0, 0], ["La", "9d", 0.5, 0, 0.5], ["Pu", "3b", 0, 0, 0.5], ["Te", "6c", 0, 0, 0.2406], ["Te", "18h", 0.164, 0.836, 0.5727]], "relaxed_in": "r²SCAN+rVV10", "starting_structure": "a calculated one from the Alexandria database"}, "ground_state": {"method": "r²SCAN+rVV10", "program": "our DFT code", "energy_above_hull_meV_per_atom": 1, "magnetic_order": "ferromagnetic", "kind_of_order_is_decided_in_this_method": false}, "notes_on_the_results": {"notes": ["Part of La 5d lies far down, among the s bands, which pull its lower mark down to −8.5 eV, and can pull its centre too, which comes out at −2.38 eV, so neither is given as a value.", "Part of Pu 6d lies far down, among the s bands, which pull its lower mark down to −10.1 eV, and can pull its centre too, which comes out at −3.19 eV, so neither is given as a value.", "The highest energy at which K 3p holds most of the states is −13.65 eV, and the next band begins 3.05 eV above that.", "The remaining notes are on the crystal's structure and ground state.", "The ground state's moments on plutonium are the spins alone, without the orbital moments that spin–orbit coupling brings. The real moments on plutonium, and their order, may be quite different, or they may vanish."]}, "run_times": {"this_property": ["Our DFT code, r²SCAN+rVV10 single point with density of states (16 atoms, 4×4×4 k-mesh, 8×8×8 k-mesh for the density of states, spin-polarised): 8.5 min on 16 vCPUs (Intel Xeon)."]}}